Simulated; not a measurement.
{"title": "Selective deposition: binding and first reactions of Ti(NMe₂)₄ [tetrakis(dimethylamido)titanium] on bare Ru(0001)", "notation": "A star marks what is bound to the surface. NMe₂ is dimethylamido.", "series": [{"series": "Selective deposition: Ti(NMe₂)₄ [tetrakis(dimethylamido)titanium] on each surface", "what_changes": "the surface"}, {"series": "Selective deposition: each precursor on bare Ru(0001)", "what_changes": "the precursor"}], "method": {"slab": "The slab was cut from the bulk crystal, with 4 atomic layers. The lowest 2 are held at the bulk's places. For this record DFT relaxed all but the 32 held atoms of the slab's 64 (Ru₆₄), in a periodic cell of 10.79 by 10.79 Å at 120° (1.01 nm²) that is 27.5 Å high.", "dft": "Plane-wave PAW DFT, with a cutoff of 510 eV (around which the plane waves fade out), a 3×3 mesh of k-points shifted from Γ by 0.5 and 0.5 of a step, Gaussian smearing of 0.2 eV and a dipole correction. Each gas is one molecule in a box, at the same cutoff. Structures were converged on r²SCAN+rVV10's own forces, to 0.03 eV/Å unless a doubt says otherwise, by our optimiser, in which a learned potential only chooses the next point. Each energy is then a single point with a search for lower electronic states, magnetic ones included. The values in optB88-vdW, rev-vdW-DF2 and RPBE are such single points on r²SCAN+rVV10's structures, and not those methods' own minima or saddles. RPBE has no dispersion term, so can put a state that dispersion binds, as it does a large adsorbed molecule, far too high.", "search_for_poses": "Poses of the whole molecule were proposed by the learned potential PET-MAD-S 1.6.0 and another learned potential, from 240 starts and by brief heating. DFT relaxed 4 of the lowest. The bound state is the lowest that stayed whole, of those and of the reactions' own starts, and a lower one may exist.", "search_for_reactions": "The sorts of reaction were chosen by rule, from the molecule's groups and the face's sites. Each was searched with the potential PET-MAD (PET-MAD-S 1.6, learned from r²SCAN without spin), with D3(BJ) added, from many docked starts at a few sites of each kind and from the lowest poses, by climbing from half-made bonds and by driving them. DFT followed the likeliest paths of the likeliest sorts, going by their tops and by how firmly their products are held. A product is its own path's, and a lower one may lie at another site. A saddle has a negative curvature in DFT, and was followed down on both sides. No barrier was searched for between the gas, the bound state and a path's own start. A lower path, or another reaction altogether, may exist.", "warnings": "The optimiser's points go through the program's interface for dynamics, which can warn of a trajectory's energy whenever the search jumps to an unrelated structure. A real change of electronic state at a given structure shows against its single point, and is then listed as a doubt.", "states": "All of these are r²SCAN+rVV10's, unless a key names another method. An atom's number is its place in the cell, and a bonded neighbour is any atom within about 1.3 times the sum of the covalent radii, which at a saddle can be a mere contact. Energies count from the surface before the step, with any arriving gas far away. An imaginary wavenumber is from DFT's curvature along a direction that the optimiser's model gave, so its size is a lower limit. Where a molecule has no bound empty level, its LUMO is a state of its box. A d band's centre is taken from 10 eV below the Fermi level to 5 eV above. The dipole is the whole cell's, and is positive where its positive end is on top. Lists of vibrations hold the other atoms still, and so can give a smaller imaginary one. Positions are those of the molecule and the atoms that hold it, with the vacuum along +z."}, "known_errors": ["This method's transition states missed our check against measurements: r²SCAN+rVV10 put 18 of 19, mostly of small molecules on silicon and metals, lower against the gas than experiments do, and was off by 0.38 eV on average (76% of their mean size, or 3.7 decades in a rate at 250 °C), and rev-vdW-DF2 by 0.30 eV (59%). A second check judged r²SCAN+rVV10's mean errors by pass marks that we fixed beforehand. Its measurements are mostly of small molecules, and its desorptions mostly of weakly bound ones, near 200 K. The 55 free-energy barriers to desorption from metals were 22% off, mostly too high, which passes, but is no better than guessing one value for all (rev-vdW-DF2 was 30% off, mostly too low, and misses). Without Au and Ag r²SCAN+rVV10's error is 32%, which would miss. The 31 on bare oxides and graphite were 18% off, which passes (rev-vdW-DF2 was 29% off, and misses). The 20 prefactors of desorption were 1.5 decades off, mostly too high, which only just passes, but is no better than guessing one value for all. The 16 free-energy barriers to a first reaction on metals were 26% off, mostly too low, which misses (rev-vdW-DF2 was 26% off, mostly too low, and misses). The 14 free-energy barriers to a layer's decomposition on metals were 51% off, mostly too high, which misses, and is no better than guessing one value for all (rev-vdW-DF2 was 50% off, and misses). The worst was four times too high, in a perfect layer that left its fragments no free site, and 3 more layers gave no value. The 10 chances that a precursor reacts at a collision were 4.2 decades off, too high in 8, which misses, and is no better than guessing one value for all (rev-vdW-DF2 was 4.0 decades off, too high in 8, and misses). About half of those references are our estimates from the dose that saturates a face, whereas the calculation is for its best site. The 12 chances that H₂ or CH₄ reacts at a collision with a metal were 1.6 decades off, too high in 12, which passes (rev-vdW-DF2 was 1.0 decades off, too high in 10, and passes). The 43 full layers' densities were 27% off, which misses. On metals the outcome was right for 42 of 43 molecules that react on heating, and 18 of 27 that leave whole, which misses. Another 5 of its slowest cases hadn't ended. No rate was checked for a precursor of Mo, Ru or Hf, on a native oxide, or for any precursor on a layer.", "In r²SCAN+rVV10, 39 bound states moved by 0.02 eV on average (1% of the binding), and by 0.2 eV at most. The tops of 34 fastest reactions moved by 0.11 eV (11% of the barrier): four were lower by 0.1 to 0.5 eV, and three were higher, the worst by 0.8 and 1.2 eV. Once a slower reaction's top fell by 0.5 eV, which made it the fastest. Both searches share their potentials and their rules for sites, so they can miss the same path.", "Outside the rates, energies are electronic ones, extrapolated to no smearing, with no zero-point, thermal or entropy terms and no spin–orbit coupling. They hold for this slab and coverage, and the slab's size wasn't varied for this case.", "The face is one ideal slab, without steps, defects or impurities other than any that its description names, and it carries one such molecule in each cell.", "These are calculated steps on ideal slabs, and no forecast of whether or where a film grows, even where the methods agree. A rule that we built on such steps called 22 of 50 published cases of selective deposition rightly (44%), where always saying “no selectivity” gets 25."], "doubts": ["Some of these results are doubtful; see the notes after them."], "binding": {"value": {"quantity": "adsorption energy, which is negative where it binds. With its sign turned it's the barrier to desorption, if none lies in the way of adsorption", "eV": {"r²SCAN+rVV10": -3.74, "optB88-vdW": -2.98, "rev-vdW-DF2": -3.02, "RPBE": 0.55}, "agreement": "The slab's 3 methods with dispersion agree on the sign, and span 0.76 eV, or 20% of r²SCAN+rVV10's value. RPBE, without dispersion, has the opposite sign to r²SCAN+rVV10."}, "relaxed_poses_above_the_lowest_in_r²SCAN+rVV10_eV": "0.00, 0.00, 0.09, 0.91. These are the relaxations' own energies, before any search for a lower magnetic state.", "held_by": "3 bonds between its Ti and the face's Ru and 3 bonds between its N and the face's Ru", "shortest_distances_Å": {"its Ti to the face's Ru": 2.76, "its N to the face's Ru": 2.16}, "its_most_stretched_bond": "Ti–N, by 8%", "states": {"the surface alone": {"bonded_neighbours_Å": {"Ru54": "9 Ru at 2.57 to 2.70", "Ru59": "9 Ru at 2.57 to 2.70"}, "bader_charges_e": {"Ru54": -0.06, "Ru59": -0.06}, "work_function_eV": 5.15, "d_band_centres_from_the_fermi_level_eV": {"Ru54": -1.65, "Ru59": -1.65}, "dipole_e_Å": 0.02}, "the free molecule": {"bonded_neighbours_Å": {"Ti65": "N76 1.91, N94 1.91, N85 1.91, N67 1.91", "N67": "C68 1.44, C66 1.45, Ti65 1.91"}, "bader_charges_e": {"Ti65": 2.07, "N67": -1.22}, "homo_lumo_gap_eV": {"r²SCAN+rVV10": 3.47}}, "the bound molecule": {"bonded_neighbours_Å": {"Ru54": "N67 2.16, 9 Ru at 2.65 to 2.84, Ti65 2.83", "Ru59": "N85 2.17, 9 Ru at 2.66 to 2.83, Ti65 2.76", "Ti65": "N94 1.98, N67 2.04, N76 2.05, N85 2.07, Ru59 2.76, Ru58 2.83, Ru54 2.83", "N67": "C66 1.46, C68 1.47, Ti65 2.04, Ru54 2.16"}, "bader_charges_e": {"Ru54": 0.04, "Ru59": 0.0, "Ti65": 1.92, "N67": -1.15, "sum over the atoms from the gas": -0.11}, "work_function_eV": 3.21, "dipole_e_Å": 1.08}}, "vibrations": {"method": "r²SCAN+rVV10, harmonic, with imaginary wavenumbers written as negative", "moving_atoms": "C8H24N4Ti", "zero_point_energy_less_the_reactants_eV": 0.04, "wavenumbers_per_cm": [3152, 3117, 3116, 3114, 3089, 3087, 3086, 3067, 2980, 2977, 2976, 2975, 2973, 2972, 2939, 2928, 2913, 2904, 2852, 2849, 2709, 2687, 2685, 2659, 1503, 1496, 1496, 1488, 1486, 1483, 1468, 1459, 1457, 1452, 1451, 1444, 1441, 1437, 1431, 1427, 1419, 1414, 1413, 1406, 1398, 1389, 1377, 1369, 1256, 1216, 1213, 1209, 1151, 1136, 1131, 1126, 1123, 1122, 1116, 1113, 1090, 1065, 1064, 1063, 1056, 1023, 1021, 1013, 960, 928, 921, 921, 542, 541, 536, 529, 490, 486, 478, 420, 402, 376, 372, 357, 353, 343, 327, 300, 288, 274, 271, 251, 250, 243, 233, 223, 222, 203, 185, 185, 166, 150, 147, 133, 119, 110, 92, 65, 57, 48, 42]}, "positions_Å": "Ru54 2.62 3.08 12.45; Ru58 5.46 3.08 12.45; Ru59 4.04 5.53 12.47; Ti65 4.04 3.94 14.73; C66 2.19 1.49 15.02; N67 2.30 2.88 14.58; C68 1.14 3.58 15.15; H69 1.99 1.43 16.10; H70 1.31 1.00 14.52; H71 3.07 0.90 14.77; H72 0.20 3.11 14.79; H73 1.11 4.62 14.85; H74 1.17 3.51 16.25; C75 6.95 3.57 15.15; N76 5.79 2.88 14.58; C77 5.91 1.49 15.00; H78 7.89 3.11 14.78; H79 6.99 4.61 14.85; H80 6.93 3.50 16.24; H81 5.03 0.89 14.76; H82 6.12 1.41 16.08; H83 6.79 1.00 14.50; C84 2.87 6.79 14.99; N85 4.04 6.00 14.60; C86 5.21 6.77 15.01; H87 1.94 6.29 14.76; H88 2.87 7.77 14.46; H89 2.89 7.04 16.06; H90 6.14 6.27 14.77; H91 5.22 7.76 14.49; H92 5.19 7.01 16.08; C93 4.07 2.72 17.42; N94 4.05 3.99 16.71; C95 4.01 5.03 17.70; H96 4.08 1.87 16.74; H97 4.95 2.63 18.07; H98 3.18 2.61 18.07; H99 4.00 6.02 17.25; H100 3.12 4.95 18.35; H101 4.89 4.99 18.37"}, "reactions": [{"sort": "scission of one of its C–H bonds", "equation": "Ti(NMe₂)₄ → C₈H₂₃N₄Ti* + H*, by C–H scission", "reacting_bonds": {"where_the_path's_search_began": "at a C bonded to three H and one N, over one Ru atom", "bonds_to_break": ["C75–H78"], "pairs_that_the_search_drew_together": ["H78–Ru55", "C75–Ru55"]}, "outcome": "One saddle was found on the path.", "doubts": ["Some of these results are doubtful; see the notes after them."], "values": [{"quantity": "barrier, from the bound molecule to the highest saddle", "eV": {"r²SCAN+rVV10": 0.39, "optB88-vdW": 0.45, "rev-vdW-DF2": 0.37, "RPBE": 0.45}, "agreement": "The slab's 3 methods with dispersion span 0.08 eV, or 21% of r²SCAN+rVV10's value."}, {"quantity": "energy of the highest saddle, from the reactants apart", "eV": {"r²SCAN+rVV10": -3.35, "optB88-vdW": -2.53, "rev-vdW-DF2": -2.65, "RPBE": 1.0}, "agreement": "The slab's 3 methods with dispersion agree on the sign, and span 0.82 eV, or 24% of r²SCAN+rVV10's value. RPBE, without dispersion, has the opposite sign to r²SCAN+rVV10."}, {"quantity": "reaction energy with all the products on the surface, from the reactants apart", "eV": {"r²SCAN+rVV10": -4.35, "optB88-vdW": -3.42, "rev-vdW-DF2": -3.58, "RPBE": 0.14}, "agreement": "The slab's 3 methods with dispersion agree on the sign, and span 0.93 eV, or 21% of r²SCAN+rVV10's value. RPBE, without dispersion, has the opposite sign to r²SCAN+rVV10."}], "states": [{"state": "the path's start", "is": "a minimum", "energy_eV": -3.74, "lengths_Å": {"C75–H78": 1.12, "H78–Ru55": 2.14, "C75–Ru55": 2.85}, "bonded_neighbours_Å": {"Ru55": "9 Ru at 2.55 to 2.72", "C75": "H79 1.09, H80 1.10, H78 1.12, N76 1.46", "H78": "C75 1.12"}, "bader_charges_e": {"Ru55": -0.03, "C75": 0.33, "H78": -0.03, "sum over the atoms from the gas": -0.11}, "work_function_eV": 3.21, "dipole_e_Å": 1.08, "other_bonds_since_the_reactants": "Ru49–Ti65, Ru49–N85, Ru53–Ti65, Ru53–N67, Ru54–Ti65 and Ru54–N76 formed"}, {"state": "the saddle", "is": "a saddle", "energy_eV": -3.35, "lengths_Å": {"C75–H78": 1.52, "H78–Ru55": 1.65, "C75–Ru55": 2.28}, "imaginary_wavenumber_per_cm": 956, "bonded_neighbours_Å": {"Ru55": "H78 1.65, C75 2.28, 9 Ru at 2.63 to 2.76", "C75": "H79 1.09, H80 1.10, N76 1.44, Ru55 2.28", "H78": "Ru55 1.65"}, "bader_charges_e": {"Ru55": 0.04, "C75": 0.22, "H78": -0.04, "sum over the atoms from the gas": -0.21}, "work_function_eV": 3.26, "dipole_e_Å": 1.05, "other_bonds_since_the_reactants": "Ru49–Ti65, Ru49–N85, Ru53–Ti65, Ru53–N67, Ru54–Ti65 and Ru54–N76 formed"}, {"state": "the path's end", "is": "a minimum", "energy_eV": -4.35, "lengths_Å": {"C75–H78": 2.83, "H78–Ru55": 1.85, "C75–Ru55": 2.14}, "bonded_neighbours_Å": {"Ru55": "H78 1.85, C75 2.14, 9 Ru at 2.61 to 2.76", "C75": "H80 1.10, H79 1.14, N76 1.45, Ru55 2.14, Ru50 2.42", "H78": "Ru55 1.85, Ru60 1.87, Ru56 1.93"}, "bader_charges_e": {"Ru55": 0.17, "C75": 0.12, "H78": -0.29, "sum over the atoms from the gas": -0.6}, "work_function_eV": 3.3, "dipole_e_Å": 1.03, "other_bonds_since_the_reactants": "Ru49–Ti65, Ru49–N85, Ru50–C75, Ru50–H79, Ru53–Ti65, Ru53–N67, Ru54–Ti65, Ru54–N76 and 2 more formed"}], "vibrations_at_its_top": {"method": "r²SCAN+rVV10, harmonic, with imaginary wavenumbers written as negative", "moving_atoms": "C8H24N4RuTi", "zero_point_energy_less_the_reactants_eV": -0.1, "wavenumbers_per_cm": [3150, 3128, 3117, 3105, 3075, 3067, 3057, 3007, 2999, 2983, 2981, 2971, 2968, 2947, 2941, 2931, 2915, 2906, 2852, 2848, 2834, 2773, 2712, 1942, 1502, 1493, 1486, 1481, 1475, 1472, 1463, 1455, 1451, 1448, 1445, 1443, 1441, 1431, 1427, 1425, 1420, 1415, 1409, 1403, 1399, 1380, 1253, 1241, 1217, 1212, 1153, 1152, 1138, 1135, 1133, 1126, 1125, 1115, 1100, 1088, 1066, 1065, 1062, 1025, 1021, 1009, 963, 926, 923, 919, 774, 592, 546, 543, 535, 530, 503, 466, 422, 411, 402, 379, 361, 356, 339, 323, 306, 291, 275, 269, 260, 249, 240, 228, 219, 213, 206, 199, 195, 188, 177, 166, 159, 155, 150, 141, 130, 108, 102, 68, 65, 54, 42, -963]}, "positions_Å": {"the saddle": "Ru49 1.27 0.75 12.44; Ru53 4.11 0.76 12.45; Ru54 2.72 3.20 12.43; Ru55 1.33 5.45 12.38; Ti65 2.65 1.70 14.70; C66 5.60 1.32 15.13; N67 4.41 0.63 14.61; C68 4.54 -0.76 15.04; H69 5.59 1.32 16.23; H70 6.52 0.80 14.79; H71 5.67 2.34 14.76; H72 5.39 -1.25 14.51; H73 3.65 -1.35 14.85; H74 4.80 -0.82 16.11; C75 1.47 4.70 14.53; N76 2.58 3.78 14.49; C77 3.74 4.45 15.10; H78 1.80 6.02 13.86; H79 0.49 4.22 14.50; H80 1.50 5.32 15.44; H81 4.63 3.84 15.05; H82 3.53 4.70 16.14; H83 3.96 5.40 14.57; C84 0.90 -0.76 15.11; N85 0.96 0.60 14.56; C86 -0.18 1.33 15.13; H87 0.85 -0.73 16.21; H88 1.74 -1.36 14.80; H89 -0.02 -1.27 14.75; H90 -0.16 2.38 14.85; H91 -1.13 0.91 14.76; H92 -0.16 1.25 16.23; C93 1.98 2.95 17.46; N94 2.55 1.89 16.66; C95 2.85 0.77 17.54; H96 1.65 3.78 16.84; H97 1.11 2.59 18.03; H98 2.70 3.34 18.20; H99 3.14 -0.12 16.98; H100 3.66 1.01 18.24; H101 1.97 0.50 18.15", "the path's end": "Ru49 1.25 0.71 12.45; Ru50 -0.01 3.15 12.31; Ru53 4.10 0.76 12.45; Ru54 2.73 3.16 12.38; Ru55 1.31 5.42 12.36; Ru56 -0.01 7.78 12.30; Ru60 2.70 7.80 12.30; Ti65 2.55 1.62 14.72; C66 5.48 1.64 15.11; N67 4.40 0.76 14.64; C68 4.67 -0.56 15.20; H69 5.44 1.73 16.21; H70 6.46 1.23 14.83; H71 5.42 2.64 14.67; H72 5.57 -0.99 14.73; H73 3.85 -1.25 15.04; H74 4.88 -0.49 16.28; C75 1.05 4.29 14.16; N76 2.32 3.63 14.43; C77 3.24 4.52 15.13; H78 1.39 6.98 13.36; H79 0.21 3.52 14.21; H80 0.76 4.99 14.95; H81 4.17 4.01 15.38; H82 2.78 4.89 16.06; H83 3.48 5.41 14.52; C84 1.07 -0.98 15.03; N85 0.95 0.40 14.56; C86 -0.28 0.92 15.18; H87 1.07 -1.02 16.12; H88 1.97 -1.47 14.64; H89 0.21 -1.59 14.68; H90 -0.38 1.99 15.04; H91 -1.17 0.44 14.73; H92 -0.28 0.70 16.25; C93 1.59 2.86 17.37; N94 2.34 1.85 16.67; C95 2.68 0.79 17.60; H96 1.18 3.61 16.69; H97 0.73 2.42 17.91; H98 2.20 3.38 18.12; H99 3.12 -0.07 17.10; H100 3.40 1.14 18.36; H101 1.79 0.44 18.15"}, "notes_on_the_results": {"doubts": ["In the saddle the molecule comes within 2.8 Å of its periodic image, so the values are those of a crowded layer."]}}], "other_sorts_that_were_searched": [{"sort": "scission of its Ti–NMe₂ bond", "equation": "Ti(NMe₂)₄ → Ti(NMe₂)₃* + NMe₂*", "outcome": "DFT followed it, but its top, its product or its rate was unsound, so its values are left out. As calculated it wasn't clearly faster than those that are given, though it might be."}], "rates": {"about": "Rates are by transition-state theory, from each named method's energies on r²SCAN+rVV10's structures, with a value for each temperature. The spread is the range of the methods' logarithms. rev-vdW-DF2 and optB88-vdW are close kin, so their agreement shows little. Gases are ideal, with their translation, rigid rotation, symmetry number and spin. Calculated vibrations are r²SCAN+rVV10's harmonic ones, of the whole molecule and of the surface's light atoms that it engages. A small imaginary one counts as real, and any under 50 cm⁻¹ is raised to that. Every site is taken to cover 0.2 nm², to match the calculated one, to ignore its neighbours and to trap each molecule that strikes it while it's empty. Desorption follows from that by detailed balance. “At once” marks a constant over kT/h, about 10¹³ s⁻¹, where this theory fails and no spread is given. A reaction's rate is how fast an unreacted site is converted for good, if that were its only reaction. A product can fall back until its by-product leaves, or until a further step uses it up, which is assumed to take a second. Only the time that a site spends unreacted is counted, so a rate can exceed that step's. An H atom that splits off an arriving molecule on a metal is assumed not to return. The rate includes the wait for a molecule, so it can't exceed the collisions, and methods that all reach that limit may still differ on the barrier. Tunnelling, other conformers and a weakly bound molecule's free gliding are left out, so the spread isn't the whole error. These are single steps on an ideal face, and not rates of growth.", "celsius": [150, 250, 350, 450], "gas_pressure_Pa": 10, "log10_collisions_with_a_site_per_second": [4.2, 4.2, 4.1, 4.1], "the_whole_molecule": {"vibrations": "calculated", "entropy_of_adsorption_J_per_mol_K_at_250_C_and_1_bar": -303, "desorption": {"log10_prefactor_per_second_at_250_C": 23.8, "arrhenius_activation_energy_eV_at_250_C": {"r²SCAN+rVV10": 3.72, "rev-vdW-DF2": 3.0, "optB88-vdW": 2.97}, "log10_rate_constant_per_second": {"r²SCAN+rVV10": [-20.6, -12.1, -6.3, -2.2], "rev-vdW-DF2": [-12.0, -5.1, -0.5, 2.8], "optB88-vdW": [-11.5, -4.8, -0.2, 3.1], "spread": [9.1, 7.3, 6.1, 5.3]}}, "log10_share_of_sites_taken_if_it_did_not_react": {"r²SCAN+rVV10": [0.0, 0.0, 0.0, 0.0], "rev-vdW-DF2": [0.0, 0.0, 0.0, 0.0], "optB88-vdW": [0.0, 0.0, 0.0, 0.0], "spread": [0.0, 0.0, 0.0, 0.0]}}, "reactions": [{"equation": "Ti(NMe₂)₄ → C₈H₂₃N₄Ti* + H*, by C–H scission", "vibrations": "calculated", "over_its_transition_state_from_the_bound_molecule": {"log10_prefactor_per_second_at_250_C": 13.1, "arrhenius_activation_energy_eV_at_250_C": {"r²SCAN+rVV10": 0.29, "rev-vdW-DF2": 0.27, "optB88-vdW": 0.35}, "log10_rate_constant_per_second": {"r²SCAN+rVV10": [9.6, 10.3, 10.7, 11.1], "rev-vdW-DF2": [9.9, 10.5, 10.9, 11.2], "optB88-vdW": [8.9, 9.7, 10.3, 10.7], "spread": [1.0, 0.8, 0.6, 0.5]}}, "log10_reverse_rate_constant_per_second": {"r²SCAN+rVV10": [1.1, 3.4, 5.0, 6.2], "rev-vdW-DF2": [1.9, 4.1, 5.6, 6.7], "optB88-vdW": [2.4, 4.6, 6.0, 7.0], "spread": [1.3, 1.2, 1.0, 0.8]}, "log10_chance_that_a_colliding_molecule_reacts_before_it_leaves": {"r²SCAN+rVV10": [0.0, 0.0, 0.0, 0.0], "rev-vdW-DF2": [0.0, 0.0, 0.0, 0.0], "optB88-vdW": [0.0, 0.0, 0.0, 0.0], "spread": [0.0, 0.0, 0.0, 0.0]}, "log10_rate_per_site_per_second": {"r²SCAN+rVV10": [4.2, 4.2, 4.1, 4.1], "rev-vdW-DF2": [4.2, 4.2, 4.1, 4.1], "optB88-vdW": [4.2, 4.2, 4.1, 4.1], "spread": [0.0, 0.0, 0.0, 0.0]}}]}, "notes_on_the_results": {"doubts": ["The bound molecule comes within 3.0 Å of its periodic image, so its energy includes that contact."]}, "run_times": ["placing of the adsorbate's starts, by geometry alone: 11 s on 4 vCPUs (Intel Xeon).", "relaxations with a learned potential, and not DFT, 2 runs (101 atoms): 1 to 51 s each on one shared H100.", "anneals by molecular dynamics, and relaxations with a learned potential, and not DFT, 3 runs (101 atoms): 24 to 71 s each on one shared H100.", "search for poses with the learned potential PET-MAD-S 1.6.0 and D3 (101 atoms): 998 s on 16 vCPUs (AMD EPYC).", "r²SCAN+rVV10 relaxation, with the learned potential PET-MAD choosing the steps, 7 runs (64 to 101 atoms): 88 to 411 s each on 16 vCPUs (AMD EPYC, Intel Xeon).", "r²SCAN+rVV10 single point, with a search for lower electronic states, 10 runs (64 to 101 atoms): 700 to 4,386 s each on 16 vCPUs (AMD EPYC, Intel Xeon).", "r²SCAN+rVV10 relaxation of a molecule in the DFT code, with the learned potential PET-MAD choosing the steps (37 atoms): 49 s on 16 vCPUs (AMD EPYC).", "r²SCAN+rVV10 single point of a molecule in the DFT code, with a search for lower electronic states (37 atoms): 38 s on 16 vCPUs (AMD EPYC).", "search for the step's paths with the learned potential PET-MAD and D3(BJ), 2 runs (101 atoms): 860 to 2,710 s each on 32 vCPUs (AMD EPYC, Intel Xeon).", "r²SCAN+rVV10 search for saddles and their ends in the DFT code, with the learned potential PET-MAD choosing the steps, 2 runs (101 atoms): 3,252 to 4,474 s each on 32 vCPUs (Intel Xeon).", "rev-vdW-DF2 single point of a molecule in the DFT code, with a search for lower electronic states (37 atoms): 25 s on 16 vCPUs (AMD EPYC).", "optB88-vdW single point of a molecule in the DFT code, with a search for lower electronic states (37 atoms): 37 s on 16 vCPUs (AMD EPYC).", "RPBE single point of a molecule in the DFT code, with a search for lower electronic states (37 atoms): 12 s on 16 vCPUs (AMD EPYC).", "rev-vdW-DF2 single point, with a search for lower electronic states, 2 runs (64 to 101 atoms): 237 to 540 s each on 16 vCPUs (AMD EPYC).", "optB88-vdW single point, with a search for lower electronic states, 2 runs (64 to 101 atoms): 221 to 364 s each on 16 vCPUs (AMD EPYC).", "RPBE single point, with a search for lower electronic states, 2 runs (64 to 101 atoms): 198 to 400 s each on 16 vCPUs (AMD EPYC).", "rev-vdW-DF2 single points on 3 structures in the DFT code, with a search for lower electronic states, 2 runs (101 atoms): 994 to 1,356 s each on 16 vCPUs (AMD EPYC).", "optB88-vdW single points on 3 structures in the DFT code, with a search for lower electronic states, 2 runs (101 atoms): 1,161 to 2,410 s each on 16 vCPUs (AMD EPYC, Intel Xeon).", "RPBE single points on 3 structures in the DFT code, with a search for lower electronic states, 2 runs (101 atoms): 1,079 to 1,637 s each on 16 vCPUs (AMD EPYC, Intel Xeon).", "r²SCAN+rVV10 force constants by finite differences in the DFT code, 26 runs (37 to 101 atoms): 320 to 5,000 s each on 16 vCPUs (AMD EPYC, Intel Xeon)."]}